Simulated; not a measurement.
{"property": "core-level binding energies and their shifts (XPS)", "surface": "bare monoclinic ZrO₂(-111)", "species": "ZnEt2 (diethylzinc), adsorbed whole. Its Zn is bonded to 2 O of the surface; 1 of its C is bonded to 1 Zr of the surface.", "structure_from": "r²SCAN+rVV10 in our DFT code relaxed it, after a search with a learned potential. It's the lowest structure found in which the adsorbate stays whole, and its reactions, which may lead lower, weren't searched for. In that functional it lies at -1.59 eV from the clean slab and the free adsorbate.", "series": ["Core levels after adsorption of ZnEt2 on bare oxides, changing the oxide", "Core levels after adsorption of ZnEt2 on monoclinic ZrO₂(-111), changing how the surface is ended"], "slab": "The slab was cut from the bulk crystal, with 3 trilayers, of which the lowest is held. Its back is bare and relaxed. Here its cell has 72 O, 36 Zr, Zn, 4 C and 10 H in all, on 1.33 nm², which makes 0.75 of the added species per nm².", "definition": "A binding energy is the energy that takes one electron out of that atom's core shell, with the other electrons relaxed and the nuclei held, as in the main line of an X-ray photoelectron spectrum (XPS). It counts from the clean face's vacuum level, with the substrate's own lines held where they are on the clean face, as spectra are aligned in practice. A measured spectrum counts from the sample's Fermi level, and so lies several eV lower, so it's the distances between the lines here, the substrate's included, that compare with one. A shift is this line less the other, so that a positive one is a higher binding energy. Its initial-state part is the change in the depth of the shell's Kohn–Sham level without a hole, and its final-state part is the rest, which is negative where the hole is better screened. Satellites, multiplets and vibrations are left out.", "method": "Plane-wave PAW DFT in VASP 6.6.1, in r²SCAN, HSE06 and PBEsol, all on that one structure, with a cutoff of 450 eV, real-space projectors, Gaussian smearing of 0.05 eV, the Γ point, and the Coulomb kernel cut off across the vacuum. The PAW files are O, Zr_sv, Zn, C and H. Each energy is the difference of two self-consistent total energies, with and without the hole (ΔSCF). The hole is spherical and has no spin, and the rest of the core is frozen. The runs have no spin. The electron leaves the slab. Our own classical correction turns the thin slab, with a hole in every cell, into a thick solid with one hole. It treats the hole as a charge in a layered dielectric (after Komsa and Pasquarello, Phys. Rev. Lett. 110, 095505, 2013), whose permittivity is the slab's own answer to a field in r²SCAN. With a hole the bands' fillings are held, with few or no empty bands, so VASP's warnings of too few bands and of their order are expected. The energy is minimised until a step gains under 3 meV, or for at most 16 steps (twice, if those still gain over 30), in PBEsol from the ground state's orbitals, and then in each other functional from the last one's. That aims at the state which grows out of the ground state, though where the hole pulls an empty level down, electrons can drift into it. Charges are Bader's, from critic2, and count the hole's own. They're only a rough guide to a shift, since a hole makes its atom's basin swell, and the border between two atoms of one element moves easily. So a species' gain of Bader electrons overstates what the hole draws from the slab, most of all where its atom is bonded to the surface. A bond here is a distance within about 0.4 Å of the sum of two covalent radii.", "scale": "The calculation gives only differences, so each functional is made to match one measured line of each element, which no shift depends on: Zn 2p3/2 at 1021.8 eV from the Fermi level in zinc (as given by the X-Ray Data Booklet), with HSE06 made to match r²SCAN on ZnMe2 gas instead; C 1s at 290.84 eV in CH4 gas (as given by Wang and Chong, 2025); Zr 3d5/2 at 178.8 eV from the Fermi level in zirconium (as given by the X-Ray Data Booklet), with HSE06 made to match r²SCAN on ZrCl4 gas instead; O 1s at 539.9 eV in H2O gas (as given by Ozaki et al., 2016). ", "known_errors": "Our lab check was on OH, water and small molecules on oxides, half of them on TiO₂. r²SCAN missed 14 measured shifts between two lines of one element in one sample by 0.30 eV on average, or 11% of their mean size (HSE06 by 0.31 eV and PBEsol by 0.29 eV), and by 1.1 at most, and had the right sign in 14 of the 14 of 0.2 eV or more. It missed 4 distances between lines of unlike elements by 0.34 eV on average, or 0.16% (HSE06 by 0.26 eV and PBEsol by 0.53 eV), and by 0.5 at most. That met our own marks. It had no case like this one, with such a species on this sort of substrate, so these values' errors may be larger. A transition metal's own line in a compound is less sure: r²SCAN missed 6 measured shifts of Ti, Cr, Fe and Co between gases by 0.45 eV on average, or 18% (HSE06 by 0.30 eV). The scale of Zn and Zr is set in a metallic crystal, and carries over to other materials less well. On such scales r²SCAN's binding energies of gases were off from measurements by -0.1 to +0.1 eV for Sn, -1.2 to -0.3 eV for Ti, -1.1 to -0.3 eV for Cr, +0.3 to +0.4 eV for Fe and +0.2 to +0.9 eV for Co (at most 0.3%), and no other element was tested. A distance between such a line and another element's has that error too, and shifts between like compounds should be surer. On the molecules by which we chose the PAW files, r²SCAN's shifts differed on average from those of all-electron PySCF, whose whole core relaxes, by 0.14 eV for Zn (6%; 3 molecules; 0.29 eV in the final-state part alone), 0.05 eV for C (1%; 10 molecules; 0.03 eV in the final-state part alone), 0.05 eV for Zr (2%; 4 molecules; 0.05 eV in the final-state part alone) and 0.03 eV for O (2%; 8 molecules; 0.05 eV in the final-state part alone). In tests on a few insulators and semiconductors, a line moved by 0.03 eV on average and 0.16 at most with the holes twice as far apart, at the same coverage (21 holes, in PBEsol); by 0.03 eV on average and 0.10 at most with a thicker slab (9 holes, in PBEsol); by 0.01 eV on average and 0.08 at most with a finer k-mesh (15 holes, in PBEsol); by 0.03 eV on average and 0.13 at most with a cutoff of 600 eV and exact projectors (9 holes, in r²SCAN). Between our thin slabs of one compound, the distance of the substrate's own lines from each other varies by up to about 0.4 eV (0.7 in SrTiO₃). No shift of a surface species from a free molecule was checked against measurements, and such a one also has the error of the face's vacuum level. The lines are for this coverage, and include the field of the species in the other cells. In three PBEsol tests outside metals, a quarter of the coverage moved a line by 0.14 to 0.37 eV, or 14 to 27% of the species' change to the vacuum level. A line also depends on its structure: bonds 0.02 Å shorter moved one molecule's Hf 4f by 0.22 eV.", "substrate": {"about": "Its own lines are of a hole on one atom near the clean slab's middle, which is only 4 Å under its outermost atoms, moved by their initial-state shifts to the mean of that element's atoms there.", "binding_energy_eV": {"Zr 3d5/2": {"r²SCAN": 186.73, "HSE06": 186.76, "PBEsol": 186.43}, "O 1s": {"r²SCAN": 535.15, "HSE06": 535.18, "PBEsol": 535.34}}, "standard_deviation_of_those_atoms'_levels_in_r²SCAN_eV": {"Zr": 0.09, "O": 0.29}, "electronic_permittivity_in_the_slab's_middle_in_r²SCAN": 4.9, "change_of_the_vacuum_level_from_the_clean_face's_in_r²SCAN_eV": -0.21}, "lines": [{"line": "Zn 2p3/2", "atom": "Zn1", "which_is": "Zn in ZnEt2, bonded to 2 C, and to 2 O of the surface", "atoms_like_it_with_itself": 1, "bond_lengths_ang": {"C": [1.99, 2.03], "surface O": [2.09, 2.24]}, "height_over_the_clean_face's_outermost_heavy_atom_ang": 1.2, "binding_energy_eV": {"r²SCAN": 1026.22, "HSE06": 1026.23, "PBEsol": 1026.19}, "shifts": [{"from": "free ZnEt2's Zn bonded to 2 C", "eV": {"r²SCAN": -2.2, "HSE06": -2.18, "PBEsol": -2.18}, "initial-state_part_in_r²SCAN_eV": -0.74, "final-state_part_in_r²SCAN_eV": -1.46}], "in_r²SCAN": {"bader_charge_without_and_with_the_hole_e": [0.94, 1.49], "species'_gain_of_bader_electrons_with_the_hole": 0.21, "correction_for_the_hole's_images_already_included_eV": 2.48}}, {"line": "C 1s", "atom": "C2", "which_is": "C in ZnEt2, bonded to 2 H, C and Zn, and to Zr of the surface", "atoms_like_it_with_itself": 1, "bond_lengths_ang": {"H": [1.1, 1.1], "C": [1.53], "Zn": [2.03], "surface Zr": [2.82]}, "height_over_the_clean_face's_outermost_heavy_atom_ang": 1.8, "binding_energy_eV": {"r²SCAN": 288.52, "HSE06": 288.56, "PBEsol": 288.68}, "shifts": [{"from": "free ZnEt2's C bonded to 2 H, C and Zn", "eV": {"r²SCAN": -0.93, "HSE06": -0.91, "PBEsol": -0.94}, "initial-state_part_in_r²SCAN_eV": 0.38, "final-state_part_in_r²SCAN_eV": -1.31}], "in_r²SCAN": {"bader_charge_without_and_with_the_hole_e": [-0.37, -1.18], "species'_gain_of_bader_electrons_with_the_hole": 0.19, "correction_for_the_hole's_images_already_included_eV": 2.58}}, {"line": "C 1s", "atom": "C3", "which_is": "C in ZnEt2, bonded to 2 H, C and Zn", "atoms_like_it_with_itself": 1, "bond_lengths_ang": {"H": [1.1, 1.1], "C": [1.53], "Zn": [1.99]}, "height_over_the_clean_face's_outermost_heavy_atom_ang": 1.7, "binding_energy_eV": {"r²SCAN": 288.7, "HSE06": 288.72, "PBEsol": 288.84}, "shifts": [{"from": "free ZnEt2's C bonded to 2 H, C and Zn", "eV": {"r²SCAN": -0.76, "HSE06": -0.75, "PBEsol": -0.78}, "initial-state_part_in_r²SCAN_eV": 0.55, "final-state_part_in_r²SCAN_eV": -1.31}], "in_r²SCAN": {"bader_charge_without_and_with_the_hole_e": [-0.33, -1.14], "species'_gain_of_bader_electrons_with_the_hole": 0.18, "correction_for_the_hole's_images_already_included_eV": 2.56}}, {"line": "C 1s", "atom": "C4", "which_is": "C in ZnEt2, bonded to 3 H and C", "atoms_like_it_with_itself": 2, "bond_lengths_ang": {"H": [1.09, 1.09, 1.1], "C": [1.53]}, "height_over_the_clean_face's_outermost_heavy_atom_ang": 1.8, "binding_energy_eV": {"r²SCAN": 289.69, "HSE06": 289.72, "PBEsol": 289.68}, "shifts": [{"from": "free ZnEt2's C bonded to 3 H and C", "eV": {"r²SCAN": -0.68, "HSE06": -0.65, "PBEsol": -0.73}, "initial-state_part_in_r²SCAN_eV": 0.72, "final-state_part_in_r²SCAN_eV": -1.4}], "in_r²SCAN": {"bader_charge_without_and_with_the_hole_e": [-0.01, -1.07], "species'_gain_of_bader_electrons_with_the_hole": 0.14, "correction_for_the_hole's_images_already_included_eV": 2.58}}, {"line": "Zr 3d5/2", "atom": "Zr5", "which_is": "surface Zr bonded to 6 O, and to C of the species", "atoms_like_it_with_itself": 1, "bond_lengths_ang": {"O": [2.03, 2.07, 2.09, 2.23, 2.24, 2.36], "species C": [2.82]}, "height_over_the_clean_face's_outermost_heavy_atom_ang": -0.9, "binding_energy_eV": {"r²SCAN": 186.7, "HSE06": 186.75, "PBEsol": 186.38}, "shifts": [{"from": "the substrate's own line", "eV": {"r²SCAN": -0.03, "HSE06": -0.02, "PBEsol": -0.05}, "initial-state_part_in_r²SCAN_eV": -0.01, "final-state_part_in_r²SCAN_eV": -0.02}], "in_r²SCAN": {"bader_charge_without_and_with_the_hole_e": [2.62, 2.63], "correction_for_the_hole's_images_already_included_eV": 2.26}}, {"line": "O 1s", "atom": "O6", "which_is": "surface O bonded to 3 Zr, and to Zn of the species", "atoms_like_it_with_itself": 1, "bond_lengths_ang": {"Zr": [2.14, 2.17, 2.36], "species Zn": [2.24]}, "height_over_the_clean_face's_outermost_heavy_atom_ang": -0.6, "binding_energy_eV": {"r²SCAN": 534.88, "HSE06": 534.88, "PBEsol": 535.05}, "shifts": [{"from": "the substrate's own line", "eV": {"r²SCAN": -0.27, "HSE06": -0.3, "PBEsol": -0.29}, "initial-state_part_in_r²SCAN_eV": -0.23, "final-state_part_in_r²SCAN_eV": -0.04}], "in_r²SCAN": {"bader_charge_without_and_with_the_hole_e": [-1.35, -0.84], "correction_for_the_hole's_images_already_included_eV": 2.27}}, {"line": "O 1s", "atom": "O7", "which_is": "surface O bonded to 2 Zr, and to Zn of the species", "atoms_like_it_with_itself": 1, "bond_lengths_ang": {"Zr": [2.0, 2.07], "species Zn": [2.09]}, "height_over_the_clean_face's_outermost_heavy_atom_ang": 0.0, "binding_energy_eV": {"r²SCAN": 534.43, "HSE06": 534.39, "PBEsol": 534.62}, "shifts": [{"from": "the substrate's own line", "eV": {"r²SCAN": -0.72, "HSE06": -0.79, "PBEsol": -0.71}, "initial-state_part_in_r²SCAN_eV": -0.77, "final-state_part_in_r²SCAN_eV": 0.05}], "in_r²SCAN": {"bader_charge_without_and_with_the_hole_e": [-1.26, -0.79], "correction_for_the_hole's_images_already_included_eV": 2.29}}], "agreement_of_the_functionals": {"shifts_whose_sign_they_agree_on": 6, "shifts_whose_sign_they_disagree_on": 0, "other_shifts_within_0.1_eV_of_zero_in_one_or_more": 1, "their_mean_span": "0.04 eV, or 5% of the shifts' mean size"}, "clean_face's_top_atoms'_binding_energies_in_r²SCAN_eV": ["O bonded to 2 Zr, 0.0 Å deep: 534.21", "Zr bonded to 6 O, 1.4 Å deep: 186.75", "O bonded to 3 Zr, 0.4 Å deep: 534.88", "Zr bonded to 7 O, 1.4 Å deep: 186.50", "O bonded to 4 Zr, 2.1 Å deep: 535.05", "O bonded to 3 Zr, 0.9 Å deep: 534.73", "O bonded to 3 Zr, 2.5 Å deep: 534.99"], "structure": {"about": "In Å, with z along the outward normal. The atoms with lines are numbered, and the rest of the species and the slab's nearest atoms follow.", "cell_ang": [[11.97, 0.0, 0.0], [-4.981, 11.115, 0.0], [0.0, 0.0, 22.0]], "atoms": ["Zn1 0.00 0.00 0.00", "C2 -0.87 1.73 0.59", "C3 0.37 -1.89 0.47", "C4 -2.40 1.74 0.52", "Zr5 -0.10 1.95 -2.11", "O6 -1.27 -0.08 -1.84", "O7 1.44 0.87 -1.25", "H -2.87 2.58 1.04", "H -2.78 1.83 -0.51", "H -2.82 0.82 0.93", "H -0.56 1.68 1.64", "H -0.49 2.72 0.29", "C 1.84 -2.31 0.45", "H 2.39 -1.88 1.29", "H 1.98 -3.40 0.49", "H 2.37 -1.92 -0.44", "H -0.23 -2.67 -0.04", "H -0.01 -1.99 1.49", "Zr 2.55 0.14 -2.75", "O 0.86 1.20 -3.74", "O 1.23 3.56 -2.09", "Zr -3.19 0.38 -2.67", "Zr -0.71 -2.11 -2.39", "O -1.94 1.96 -3.36", "O -1.24 3.84 -1.74", "O 1.28 -1.50 -2.62", "O -2.77 -1.64 -3.18", "O 0.55 -3.86 -2.17", "O -1.92 -3.68 -1.70", "O -4.36 2.21 -2.52", "Zr 2.45 -3.31 -2.68", "O 4.36 -3.73 -1.80", "Zr -3.12 3.88 -2.70", "O 4.41 0.06 -1.71", "O 3.56 2.07 -3.20", "O 3.69 -1.74 -3.40", "O -4.23 4.66 -1.26", "Zr -0.04 5.37 -2.42", "O -5.10 -0.12 -2.11", "O -0.70 -2.50 -4.39", "O -1.14 0.04 -5.42"]}, "run_times": ["the ground state of a slab in VASP, in PBEsol and then r²SCAN and then HSE06, with its answer to a field (123 atoms): 3,506 s on 16 vCPUs (AMD EPYC).", "a core hole of a slab in VASP, in PBEsol and then r²SCAN and then HSE06, 7 runs (123 atoms): 1,564 to 2,581 s each on 16 vCPUs (AMD EPYC, Intel Xeon)."]}